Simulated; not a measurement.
{"formula": "FePS", "space_group": "P2/m", "property": "relaxed structure and formation energy", "method": {"name": "r²SCAN", "program": "dft", "known_error": "On magnetic metals in our tests, it missed measured formation enthalpies by 0.08 eV per atom and volumes by 2% on average. Its competing phases and elements may have used any of our builds. Put on one zero, their energies agreed within 0.13 meV per atom in nine of ten, but about one magnetic run in fifty ended in another state."}, "notes": ["A learned potential took the relaxation's first steps, and DFT finished it. No distortion of lower symmetry was looked for, except any that an order of spins or orbitals brings, so the crystal may be unstable against one.", "The hull is built from a list of measured and predicted phases of these elements, in the same method. Most of those were relaxed by a learned potential and then loosely by DFT, which in a few left the potential's cell as it was.", "In our tests the cohesive energies of 22 transition metals missed by 0.4 eV per atom on average, and a compound carries its elements' errors in proportion.", "The states at the Fermi level are averaged over about 0.1 eV.", "A label such as Fe1 counts that element's sites, in the structure's order.", "r²SCAN can give a metal moments that are too large, or that the real one lacks, and can choose the wrong order."], "caution": "Some of these results are doubtful; see the notes after them.", "values": {"formation_energy_eV_per_atom": -0.411, "energy_above_hull_meV_per_atom": 86, "cohesive_energy_eV_per_atom": 4.08, "band_gap_eV": 0.0, "states_at_fermi_level_per_eV_per_atom": 0.1, "unenhanced_sommerfeld_coefficient_mJ_per_K2_per_mol_of_atoms": 0.23, "density_g_per_cm3": 4.91, "volume_Å3_per_atom": 13.4, "magnetic_order": "ferrimagnetic", "kind_of_order_is_decided_in_this_method": false, "net_moment_μB_per_formula_unit": 0.0, "dimensions_of_bonding": 3, "is_polar": false, "nearest_neighbours_Å": {"P–P": 2.18, "Fe–S": 2.21}, "neighbours": {"Fe1": "4 S at 2.23 Å and 2 P at 2.25 Å [FeS₄P₂ octahedron]", "Fe2": "2 S at 2.21 Å and 4 P at 2.28 Å [FeS₂P₄ octahedron, angles 86 to 94°]", "P": "1 P at 2.18 Å and 3 Fe (1 at 2.25 and 2 at 2.28 Å)", "S": "3 Fe (1 at 2.21 and 2 at 2.23 Å) and 1 S at 2.36 Å"}, "shortest_distances_of_other_pairs_Å": {"Fe–Fe": 3.1}, "lowest_mixture_of_other_formulas": [{"formula": "FeP2", "space_group": "Pnnm", "share_of_atoms": 0.5, "formation_energy_eV_per_atom": -0.433, "structure_is_from": "the Materials Project"}, {"formula": "FeS2", "space_group": "Pnnm", "share_of_atoms": 0.5, "formation_energy_eV_per_atom": -0.518, "structure_is_from": "the Materials Project"}], "energy_above_that_mixture_meV_per_atom": 64}, "measured": ["Measured on FePS (arsenopyrite type, P21/c): band gap 0.25 eV (ceramic, thermal gap, from resistivity above 500 K, resistivity vs temperature).", "Measured on FePS (arsenopyrite type, P21/c): band gap 0.25 eV (ceramic, thermal gap, from data above 500 K, resistivity versus temperature).", "Measured on FePS (arsenopyrite type, P21/c): density 4.84 g/cm³ (298 K, X-ray density)."], "structure": {"cell": {"a": 4.682, "b": 3.104, "c": 5.534, "beta": 91.26}, "sites": [["Fe", "1a", 0, 0, 0], ["Fe", "1h", 0.5, 0.5, 0.5], ["P", "2m", 0.1813, 0, 0.6271], ["S", "2n", 0.3064, 0.5, 0.1328]], "relaxed_in": "r²SCAN", "before_relaxation": {"source": "a calculated one from the Open Quantum Materials Database", "space_group": "P2/m", "cell": {"a": 4.711, "b": 3.081, "c": 5.529, "beta": 91.31}, "sites": [["Fe", "1a", 0, 0, 0], ["Fe", "1h", 0.5, 0.5, 0.5], ["P", "2m", 0.1799, 0, 0.6297], ["S", "2n", 0.3049, 0.5, 0.1341]]}}, "notes_on_the_results": {"notes": ["Another order lies about as low in the rougher runs, and the net moment is small, so the kind of order isn't decided.", "Through its 2 P and 4 S, Fe1 shares edges with 2 Fe, and corners with 8 Fe (Fe–S/P–Fe 123 to 124°). Through its 4 P and 2 S, Fe2 shares edges with 2 Fe, and corners with 8 Fe (Fe–S/P–Fe 123 to 124°).", "The formation energy is relative to ferromagnetic bcc Fe, black P (measured enthalpies usually start from red P or else from white P, which lies higher) and orthorhombic S₈.", "The crystal lies 86 meV per atom above another structure of this formula, one from our own calculations in space group P2_1/c. That structure has a formation energy of −0.498 eV per atom and 13.2 Å³ per atom, and is listed with 12 atoms in its primitive cell. On its own mesh of k-points, that structure's gap is 1.1 eV in r²SCAN.", "The FeS₂ in the mixture lies 11 meV per atom below its usual form, which is in space group Pa-3 (COD 7700358).", "Another structure of this formula, one from the Materials Project in space group P2_1/c, lies 49 meV per atom below the crystal.", "It has no gap, as the valence and conduction bands overlap, by at least 0.21 eV."]}, "run_times": {"relaxation_and_ground_state": ["The learned potential PET-OMat, first guess at the structure, which DFT may not use (6 atoms): 9 s on 4 vCPUs (AMD EPYC).", "r²SCAN single point, 13 runs (6 atoms): from 10 s (540 k-points, light settings) to 28 s (540 k-points, spin-polarised, light settings) on 4 vCPUs (Intel Xeon), summing to 3.9 min.", "r²SCAN single point, 21 runs (spin-polarised): from 5 s (6 atoms, 672 k-points, light settings) to 77 s (24 atoms, 288 k-points) on 16 vCPUs, summing to 6.6 min.", "r²SCAN relaxation, 7 runs (spin-polarised): from 9 s (6 atoms, 1,152 k-points, 5 steps) to 62 s (12 atoms, 240 k-points, 5 steps) on 16 vCPUs, summing to 4.3 min.", "r²SCAN single point with band energies, 7 runs (6 atoms, 1,152 k-points, spin-polarised): from 7 s (bands at 30 k-points) to 30 s (bands at 1,273 k-points) on 16 vCPUs, summing to 1.9 min.", "Together these used 3.7 vCPU-hours."]}}